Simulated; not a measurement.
{"formula": "UHfS4", "space_group": "Imma", "property": "Bader charges", "method": {"name": "r²SCAN+rVV10, with Bader's analysis of the density", "program": "our DFT code", "known_error": "In our tests on over 100 crystals, our DFT code's and VASP's mean charges of an element differed by 0.01 e in the median, and by about 0.3 e at most, in perchlorates, where our DFT code's match a calculation with all the electrons."}, "notes": ["A Bader charge is not an oxidation state: in a salt it's usually smaller, and in an alloy it also counts how the atoms share the space.", "Our own script averages the atoms' charges, and gives any maximum of the density on a bond between two like atoms of a non-metal or metalloid to those atoms.", "Electrons between the atoms, as in an electride, count as an atom's unless the density has a maximum there.", "The values leave out spin–orbit coupling.", "The remaining notes are on the crystal's structure and ground state.", "A partly filled 5f shell has several states in r²SCAN, and a calculation can end in one that is up to 0.1 eV per atom above the lowest, with another gap and another ranking of the magnetic orders.", "The ground state's moments on uranium are the spins alone, without the orbital moments that spin–orbit coupling brings. The real moments on uranium, and their order, may be quite different, or they may vanish.", "r²SCAN puts the filled 5f levels of uranium too high and the empty ones too low, which can close a gap, and then makes its magnetic order unreliable.", "r²SCAN+rVV10 can give a metal moments that are too large, or that the real one lacks, and can choose the wrong order."], "caution": "The crystal's structure or ground state is in some doubt; see the notes after the results.", "structure": {"cell": {"a": 7.269, "b": 8.099, "c": 10.654}, "sites": [["U", "4a", 0, 0, 0], ["Hf", "4c", 0.25, 0.25, 0.25], ["S", "8h", 0, 0.0293, 0.2522], ["S", "8i", 0.2457, 0.25, 0.0109]], "relaxed_in": "r²SCAN+rVV10", "starting_structure": "a calculated one from the Alexandria database"}, "values": {"mean_charges_e": {"U": 2.12, "Hf": 2.21, "S": -1.08}, "mean_basin_volumes_Å3": {"U": 19.6, "Hf": 12.2, "S": 30.9}}, "ground_state": {"method": "r²SCAN+rVV10", "program": "our DFT code", "energy_above_hull_meV_per_atom": 72, "magnetic_order": "ferromagnetic"}, "notes_on_the_results": {"notes": ["The remaining notes are on the crystal's structure and ground state.", "The ground state's bands, in r²SCAN+rVV10, touch or overlap only slightly, and that functional can close a real gap.", "Spin–orbit coupling takes the ground state's density of states at the Fermi level from 0.20 to 0.27 per eV per atom."]}, "run_times": {"this_property": ["Our DFT code, r²SCAN+rVV10 single point with Bader charges (12 atoms, 384 k-points, spin-polarised): 87 s on 16 vCPUs (Intel Xeon)."]}}